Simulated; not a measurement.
{"formula": "Cu2P2O7", "space_group": "C2/m", "property": "refractive index and optical absorption", "method": {"name": "r²SCAN by independent particles, moved to HSE06's gap, without excitons, local fields, phonons or spin–orbit coupling", "program": "dft", "known_error": "We have no test on magnets, and in our tests on 54 other crystals with direct gaps over 1.2 eV, it missed the refractive index measured below the gap by 3% on average."}, "notes": ["The onsets share the error of HSE06's gap. In our tests on nine magnetic oxides of copper, HSE06's gap was always wider than the measured one, by 1.4 eV on average.", "The remaining notes are on the crystal's structure and ground state.", "r²SCAN can choose the wrong magnetic order, or give one to a crystal that really has none."], "caution": "Some of these results are doubtful; see the notes after them.", "structure": {"cell": {"a": 6.947, "b": 8.122, "c": 4.576, "beta": 110.08}, "sites": [["Cu", "4g", 0, 0.3118, 0], ["P", "4i", 0.199, 0, 0.4085], ["O", "2c", 0, 0, 0.5], ["O", "4i", 0.3786, 0, 0.7224], ["O", "8j", 0.2018, 0.1551, 0.2275]], "relaxed_in": "r²SCAN", "starting_structure": "a calculated one from the Open Quantum Materials Database"}, "values": {"refractive_index_at_long_wavelengths": 1.75, "electronic_permittivity": 3.08, "refractive_index_at_589_nm": 1.79, "refractive_index_at_589_nm_by_polarisation": {"at 27° from a": 1.65, "at 47° from c": 1.83, "along b": 1.87}, "birefringence_at_long_wavelengths": 0.193, "birefringence_at_589_nm": 0.222, "abbe_number": 31, "onset_of_direct_absorption_at_1_per_μm_eV": 4.34, "onset_above_band_gap_eV": 0.09, "onset_of_direct_absorption_at_10_per_μm_eV": 4.63, "direct_absorption_at_589_nm_per_μm": 0, "efficiency_of_an_ideal_solar_cell_0.5_μm_thick_by_direct_absorption_percent": 0.0}, "ground_state": {"method": "r²SCAN", "program": "dft", "energy_above_hull_meV_per_atom": 0, "magnetic_order": "antiferromagnetic"}, "notes_on_the_results": {"notes": ["Every transition is moved up by 2.71 eV, which makes the least direct gap 4.34 eV, as in HSE06. The band gap in HSE06 is 4.25 eV, and without phonons nothing is absorbed between the two.", "The transition across r²SCAN's least direct gap is weak: its Kane energy 2|p|²/m is 0.02 eV, as a mean over polarisations. No transition at that point up to 3.0 eV higher has a mean Kane energy of 1 eV.", "The polarisations' onsets lie close together: their spread, from where one reaches 1 per μm to where all do, is 0.06 eV.", "Up to 11 eV, the mean ε₂, smoothed by 0.1 eV, has 5 peaks, of which the lowest in energy and the most prominent are 2.6 at 4.8 eV, 2.2 at 5.5 eV, 0.90 at 6.5 eV and 0.80 at 8.9 eV.", "The shift exceeds the gap that it corrects, so the strength of the absorption near the edge is uncertain. Where that absorption is strong, the index is uncertain too, even at long wavelengths. In a magnet one shift for all transitions is crude, and those within an ion's own shell, which colour many such crystals, are missing. Local fields, which are strong in a molecule or a molecular ion, would lower the index most along its bonds, and can halve the birefringence.", "The remaining notes are on the crystal's structure and ground state.", "The crystal's relaxation began in space group P1 with 11 atoms in the primitive cell, and ended within 0.03 Å of the higher symmetry of space group C2/m.", "Without a U, the gap in r²SCAN of a compound with moments on an open d shell can be several times too narrow."]}, "run_times": {"this_property": ["HSE06 single point with band energies (22 atoms, 36 k-points, bands at 7 k-points, spin-polarised): 43 s on 16 vCPUs (AMD EPYC).", "r²SCAN single point with independent-particle optics (22 atoms, 162 k-points, 147 bands, k·p interpolation between the k-points, spin-polarised): 1.7 min on 16 vCPUs (AMD EPYC).", "r²SCAN single point with independent-particle optics (22 atoms, 162 k-points, 1 k-point for the optics, 30 empty bands, spin-polarised): 52 s on 16 vCPUs (AMD EPYC).", "Together these used 53 vCPU-minutes."]}}